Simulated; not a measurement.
{"formula": "La6PdAl2", "space_group": "P-62m", "property": "magnetic moments under pressure", "method": {"name": "r²SCAN, from cells of slightly less and more volume with the shape and atoms relaxed, at 0 K", "program": "dft", "known_error": "In our tests of r²SCAN on three strongly magnetic metals, the net moment's fall with pressure was within 12% of the measured one in two of them, but three times too small in YFe₂, and in 29 crystals whose d ln m/d ln V was 1 or more, another meta-GGA found no magnetic order in half, and typically differed by a factor of two in the rest."}, "caution": "The crystal's structure or ground state is in some doubt; see the notes after the results.", "structure": {"cell": {"a": 8.984, "c": 3.928}, "sites": [["La", "3f", 0.4062, 0, 0], ["La", "3g", 0.7473, 0, 0.5], ["Pd", "1a", 0, 0, 0], ["Al", "2d", "1/3", "2/3", 0.5]], "relaxed_in": "r²SCAN", "starting_structure": "a calculated one from the Alexandria database"}, "values": {"log_moment_slope_with_log_volume": 4.31, "hydrostatic_bulk_modulus_GPa": 34.6}, "ground_state": {"method": "r²SCAN", "program": "dft", "energy_above_hull_meV_per_atom": 57, "magnetic_order": "antiferromagnetic", "kind_of_order_is_decided_in_this_method": false}, "notes_on_the_results": {"notes": ["With 2% less and more volume (steps of 0.02 in ln V), and the shape and atoms relaxed, in the same magnetic order, the pressure changes by +0.70 and −0.68 GPa, which is a bulk modulus of 34.6 GPa. Each 1% of volume changes a by 0.25% and c by 0.51%.", "The integral of the spin density's size, which is 0.20 μB per atom, changes by −8.63% when squeezed and by +8.60% when stretched, so d ln m/d ln V is 4.31.", "The remaining notes are on the crystal's structure and ground state.", "The magnetic order is undecided, since the lowest states are too close to rank with confidence. Only some starts reach its moments, and DFT often gives such a metal moments that the real one lacks, so this one's may not be real.", "In its magnetic order, a distortion shifts atoms by up to 0.02 Å, which is averaged out in the structure that is given."]}, "run_times": {"this_property": ["r²SCAN relaxation in a fixed cell, 8 runs (18 atoms, 168 k-points, spin-polarised): from 2.0 min (2 steps) to 7.0 min (4 steps) on 16 vCPUs, summing to 36 min."]}}